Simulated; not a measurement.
{"formula": "RbLi4Zn3F12", "space_group": "Im-3", "property": "relaxed structure and formation energy", "method": {"name": "r²SCAN", "program": "dft", "known_error": "On oxides and halides in our tests, it missed measured formation enthalpies by 0.07 eV per atom and volumes by 1% on average. Its competing phases and elements may have used any of our builds. Put on one zero, their energies agreed within 0.13 meV per atom in nine of ten, but about one magnetic run in fifty ended in another state."}, "notes": ["A learned potential took the relaxation's first steps, and DFT finished it. No distortion of lower symmetry was looked for, except any that an order of spins or orbitals brings, so the crystal may be unstable against one.", "The hull is built from a list of measured and predicted phases of these elements, in the same method. Most of those were relaxed by a learned potential and then loosely by DFT, which in a few left the potential's cell as it was.", "The states at the Fermi level are averaged over about 0.1 eV.", "The formation energy is relative to bcc Rb, bcc Li, hcp Zn and F₂ molecules.", "Our list of phases has no other structure of this formula, so none was compared.", "Without a U, r²SCAN can turn an insulating oxide or halide with moments into a metal.", "r²SCAN can give a metal moments that are too large, or that the real one lacks, and can choose the wrong order."], "caution": "Some of these results are doubtful; see the notes after them.", "values": {"formation_energy_eV_per_atom": -2.692, "energy_above_hull_meV_per_atom": 71, "cohesive_energy_eV_per_atom": 3.79, "band_gap_eV": 0.0, "states_at_fermi_level_per_eV_per_atom": 0.75, "unenhanced_sommerfeld_coefficient_mJ_per_K2_per_mol_of_atoms": 1.77, "density_g_per_cm3": 4.17, "volume_Å3_per_atom": 10.7, "magnetic_order": "ferromagnetic", "kind_of_order_is_decided_in_this_method": false, "net_moment_μB_per_formula_unit": 1.0, "dimensions_of_bonding": 3, "is_polar": false, "nearest_neighbours_Å": {"Zn–F": 1.91, "Li–F": 2.03, "Rb–F": 2.79}, "neighbours": {"Rb": "12 F at 2.79 Å [RbF₁₂ icosahedron]", "Li": "6 F at 2.03 Å [LiF₆ octahedron, angles 85 to 95°]", "Zn": "4 F at 1.91 Å [ZnF₄ square]", "F": "1 Zn at 1.91 Å, 2 Li at 2.03 Å and 1 Rb at 2.79 Å"}, "shortest_distances_of_other_pairs_Å": {"Rb–Li": 3.26, "Li–Zn": 3.26, "Rb–Zn": 3.77, "Li–Li": 3.77, "Zn–Zn": 3.77}, "lowest_mixture_of_other_formulas": [{"formula": "RbZn2F6", "space_group": "Pnma", "share_of_atoms": 0.45, "formation_energy_eV_per_atom": -2.456, "structure_is_by_analogy": true}, {"formula": "LiF", "space_group": "Fm-3m", "share_of_atoms": 0.4, "formation_energy_eV_per_atom": -3.171, "structure_is_from": "the Materials Project"}, {"formula": "ZnF2", "space_group": "P4_2/mnm", "share_of_atoms": 0.15, "formation_energy_eV_per_atom": -2.591, "structure_is_from": "the Materials Project"}], "energy_above_that_mixture_meV_per_atom": 71}, "structure": {"cell": {"a": 7.537}, "sites": [["Rb", "2a", 0, 0, 0], ["Li", "8c", 0.25, 0.25, 0.25], ["Zn", "6b", 0, 0.5, 0.5], ["F", "24g", 0, 0.1816, 0.3229]], "relaxed_in": "r²SCAN", "before_relaxation": {"source": "a calculated one from the Alexandria database", "space_group": "Im-3", "cell": {"a": 7.717}, "sites": [["Rb", "2a", 0, 0, 0], ["Li", "8c", 0.25, 0.25, 0.25], ["Zn", "6b", 0, 0.5, 0.5], ["F", "24g", 0, 0.1798, 0.3228]]}}, "notes_on_the_results": {"notes": ["Through its 6 F, Li shares corners with 6 Li (Li–F–Li 136°) and 6 Zn. Through its 4 F, Zn shares corners with 8 Li. That count leaves out Rb.", "The magnetic order is undecided, since a rougher run with opposed spins, which are slight within the atomic spheres, ended near or below parallel spins and wasn't followed up.", "Its Fermi level lies less than 0.1 eV above a gap of about 0.3 eV, with 2 electrons between them for every 20 atoms, and less than 0.1 eV below a gap of about 5.7 eV, with 1 hole between them for every 20 atoms. A functional without exact exchange, or a high symmetry, can spread out a carrier that the real crystal traps."]}, "run_times": {"relaxation_and_ground_state": ["The learned potential PET-MAD, first guess at the structure, which DFT may not use (20 atoms): 12 s on 4 vCPUs (Intel Xeon).", "r²SCAN single point, 6 runs (20 atoms): from 10 s (4×4×4 k-mesh, spin-polarised) to 14 s (8×8×8 k-mesh) on 4 vCPUs (Intel Xeon), summing to 65 s.", "r²SCAN single point, 4 runs (spin-polarised): from 7 s (20 atoms, 5×5×5 k-mesh, light settings) to 96 s (40 atoms, 108 k-points, light settings) on 16 vCPUs, summing to 2.1 min.", "r²SCAN relaxation (20 atoms, 6×6×6 k-mesh, spin-polarised, 6 steps): 17 s on 16 vCPUs (Intel Xeon).", "r²SCAN single point with band energies, 2 runs (20 atoms, 8×8×8 k-mesh, spin-polarised): 14 s (bands at 16 k-points) and 30 s (bands at 64 k-points) on 16 vCPUs (Intel Xeon).", "Together these used 54 vCPU-minutes."]}}